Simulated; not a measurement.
{"formula": "Cs3KAu2O", "space_group": "Immm", "property": "refractive index and optical absorption", "method": {"name": "r²SCAN by independent particles, moved to HSE06's gap, without excitons, local fields, phonons or spin–orbit coupling", "program": "dft", "known_error": "In our tests on 54 crystals with direct gaps over 1.2 eV, it missed the refractive index measured below the gap by 3% on average, while Abbe numbers were about a quarter too high, and absorption near the edge was often only half the measured."}, "notes": ["The onsets share the error of HSE06's gap. In our tests on 150 semiconductors to which it gave 1 to 4 eV, HSE06 missed the measured gap by 0.3 eV on average, and was up to about 1 eV too narrow in ionic ones.", "Coordinates of k are in the reciprocal axes of the conventional cell.", "The remaining notes are on the crystal's structure and ground state.", "In an intermetallic compound, boride, carbide or silicide of a transition metal, the gap in r²SCAN can be too wide as well as too narrow."], "caution": "Some of these results are doubtful; see the notes after them.", "values": {"refractive_index_at_long_wavelengths": 1.99, "electronic_permittivity": 3.96, "refractive_index_at_589_nm": 2.19, "refractive_index_at_589_nm_by_polarisation": {"along a": 2.02, "along b": 2.04, "along c": 2.48}, "birefringence_at_long_wavelengths": 0.182, "birefringence_at_589_nm": 0.46, "abbe_number": null, "onset_of_direct_absorption_at_1_per_μm_eV": 1.93, "onset_above_band_gap_eV": 0.68, "onset_of_direct_absorption_at_10_per_μm_eV": 3.3, "direct_absorption_at_589_nm_per_μm": 2.1, "efficiency_of_an_ideal_solar_cell_0.5_μm_thick_by_direct_absorption_percent": 15.2}, "structure": {"cell": {"a": 5.285, "b": 5.765, "c": 18.114}, "sites": [["Cs", "2a", 0, 0, 0], ["Cs", "4j", 0.5, 0, 0.3454], ["K", "2c", 0.5, 0.5, 0], ["Au", "4j", 0.5, 0, 0.1388], ["O", "2d", 0.5, 0, 0.5]], "relaxed_in": "r²SCAN", "starting_structure": "a calculated one from the Alexandria database"}, "ground_state": {"method": "r²SCAN", "program": "dft", "energy_above_hull_meV_per_atom": 43, "magnetic_order": "none"}, "notes_on_the_results": {"notes": ["Every transition is moved up by 0.75 eV, which makes the least direct gap 1.44 eV, as in HSE06. The band gap in HSE06 is 1.25 eV, and without phonons nothing is absorbed between the two.", "The transition across r²SCAN's least direct gap, at the zone-boundary point k = (0.5, 0, 0.5), is weak: its Kane energy 2|p|²/m is 0.01 eV, as a mean over polarisations (0.00 along a, 0.03 along b and 0.00 along c). The first transition at that point whose mean Kane energy is 1 eV or more lies 2.38 eV higher.", "Direct absorption that is under 1 per μm, but can still matter in a thick piece, begins at the least direct gap of 1.44 eV.", "Some polarisation reaches 1 per μm at 1.87 eV, and at 2.15 eV all of them do, a spread of 0.28 eV. By axis, it is first reached at 1.87 eV along a, 2.15 eV along b and 1.96 eV along c.", "Up to 8 eV, the mean ε₂, smoothed by 0.1 eV, has peaks of 1.2 at 2.6 eV, 5.3 at 4.6 eV and 5.8 at 5.4 eV.", "Light of 589 nm lies above the direct gap, so the index there is the real part of a complex one, which we haven't tested and which can change fast with the wavelength. The mean index rises by 0.0030 from 656 to 486 nm, for an Abbe number of 392.5, which doesn't count, since the crystal absorbs at or near those wavelengths.", "Sunlight (AM1.5G) offers 37.8 mA/cm² above the band gap of 1.25 eV, of which a film 500 nm thick on a mirror, with no reflection at its front, absorbs 17.7 by direct transitions. With only the radiative loss of a perfect absorber with that gap, a film's efficiency would be 15.2%. That is as uncertain as the absorption near the edge.", "The shift exceeds the gap that it corrects, so the strength of the absorption near the edge is uncertain. If p, d or f levels of Au form a band edge, spin–orbit coupling mixes them, which can brighten a weak or forbidden transition, though not one that parity forbids, and can shrink the spread between polarisations.", "Spin–orbit coupling, which is left out, narrows the least direct gap by 0.06 eV, and may move the onsets by as much."]}, "run_times": {"this_property": ["HSE06 single point with band energies (7 atoms, 64 k-points, bands at 4 k-points): 22 s on 16 vCPUs (Intel Xeon).", "r²SCAN single point with independent-particle optics (7 atoms, 144 k-points, 87 bands, k·p interpolation between the k-points): 40 s on 4 vCPUs (Intel Xeon).", "r²SCAN single point with independent-particle optics (7 atoms, 144 k-points, 1 k-point for the optics, 13 empty bands): 14 s on 4 vCPUs (Intel Xeon).", "Together these used 9.5 vCPU-minutes."]}}